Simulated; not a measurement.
{"material": "amorphous Sc₀.₆Nb₀.₄O₁.₉ on GaN", "family": "amorphous insulators on GaN and silicon carbide", "design": {"channel": "GaN", "host": "Sc", "guest": "Nb", "share": 0.4, "nitrogen": 0}, "what": "one periodic stack of amorphous Sc₀.₆Nb₀.₄O₁.₉ and GaN(0001), with two interfaces", "formula": "Ga120Nb15Sc23H18N120O81", "method": "Quenched from the melt with the learned potential PET-MAD, and partly relaxed in r²SCAN with the channel's inner planes held. The barriers use this stack's line-up, HSE06 edges for the channel, and dielectric-dependent PBE0 edges for the vibrating glass. The channel is two mirrored halves, whose backs are capped with hydrogen and face each other across a gap.", "check_against_measurements": {"summary": "Barriers for holes were compared with 18 photoemission values from three groups, mostly of simple oxides on GaN. A change of insulator within one group's values was 0.63 eV off, against 1.03 eV for predicting no change, but among the metal oxides alone it was hardly better than predicting no change. Barriers for electrons failed the same check (1.6 eV off, no better than no change), and oxynitrides, the interface's own dipole and the other properties are unchecked.", "properties": {"barrier for holes": {"bar": "missed, with an error in a change of 0.63 eV, where 0.5 was allowed and predicting no change gives 1.03", "least_change_taken_as_resolved": "0.65 eV"}}, "failed": {"barrier for electrons": "an error in a change of 1.63 eV, against a bar of 0.50 and 1.60 for predicting no change"}}, "caveats": ["The hybrid's gaps of these glasses can miss those of real films by about 2 eV either way. Silica's is 9.9 eV against a measured 8.9 (Afanas'ev and Stesmans, 2000), and MgO's barriers on GaN are 2.3 eV for holes and 0.1 for electrons, against a measured 1.2 and 2.8 (Supardan and colleagues, 2019)."], "caution": "Some of these results are doubtful; see the notes after them.", "quench_ps": 14.1, "barriers_ev": {"electrons": 0.949, "holes": 1.584}, "r2scan_gap_at_one_k_point_ev": 2.224, "largest_force_left_ev_angstrom": 0.084, "structure_from_learned_potential": {"lattice_angstrom": [[9.567, 5.524, 0.0], [-9.567, 5.524, 0.0], [0.0, 0.0, 49.809]], "sites_fractional": [["Ga", 0.0001, 0.4989, 0.563], ["Ga", 0.1688, 0.837, 0.5647], ["Ga", 0.9991, 0.9968, 0.5623], ["Ga", 0.1671, 0.3295, 0.5628], ["Ga", 0.3332, 0.6621, 0.563], ["Ga", 0.338, 0.1687, 0.5636], ["Ga", 0.5013, 0.4953, 0.5631], ["Ga", 0.6658, 0.8319, 0.5634], ["Ga", 0.5024, 0.999, 0.562], ["Ga", 0.6711, 0.3283, 0.5634], ["Ga", 0.8326, 0.6629, 0.5631], ["Ga", 0.8397, 0.1648, 0.562], ["N", 0.1677, 0.6684, 0.5516], ["N", 0.3341, 0.0008, 0.5505], ["N", 0.1687, 0.1641, 0.5507], ["N", 0.3341, 0.4955, 0.5502], ["N", 0.4968, 0.8294, 0.55], ["N", 0.5055, 0.3318, 0.5505], ["N", 0.6664, 0.6636, 0.5507], ["N", 0.8331, 0.9957, 0.5496], ["N", 0.672, 0.1639, 0.5496], ["N", 0.8349, 0.4979, 0.5502], ["N", 0.0001, 0.8306, 0.5506], ["N", 0.0034, 0.3346, 0.5499], ["Ga", 0.1669, 0.6675, 0.5117], ["Ga", 0.3331, 0.0, 0.5114], ["Ga", 0.1673, 0.1664, 0.5112], ["Ga", 0.3336, 0.4995, 0.5111], ["Ga", 0.4996, 0.8328, 0.5111], ["Ga", 0.5009, 0.3331, 0.5113], ["Ga", 0.6667, 0.6662, 0.5114], ["Ga", 0.8329, 0.9991, 0.5109], ["Ga", 0.6675, 0.1666, 0.5109], ["Ga", 0.8335, 0.4996, 0.5112], ["Ga", 0.0002, 0.8328, 0.5113], ["Ga", 0.0004, 0.3336, 0.5109], ["N", 0.0, 0.5, 0.4983], ["N", 0.1667, 0.8333, 0.4983], ["N", 0.0, 0.0, 0.4983], ["N", 0.1667, 0.3333, 0.4983], ["N", 0.3333, 0.6667, 0.4983], ["N", 0.3333, 0.1667, 0.4983], ["N", 0.5, 0.5, 0.4983], ["N", 0.6667, 0.8333, 0.4983], ["N", 0.5, 0.0, 0.4983], ["N", 0.6667, 0.3333, 0.4983], ["N", 0.8333, 0.6667, 0.4983], ["N", 0.8333, 0.1667, 0.4983], ["Ga", 0.0, 0.5, 0.459], ["Ga", 0.1667, 0.8333, 0.459], ["Ga", 0.0, 0.0, 0.459], ["Ga", 0.1667, 0.3333, 0.459], ["Ga", 0.3333, 0.6667, 0.459], ["Ga", 0.3333, 0.1667, 0.459], ["Ga", 0.5, 0.5, 0.459], ["Ga", 0.6667, 0.8333, 0.459], ["Ga", 0.5, 0.0, 0.459], ["Ga", 0.6667, 0.3333, 0.459], ["Ga", 0.8333, 0.6667, 0.459], ["Ga", 0.8333, 0.1667, 0.459], ["N", 0.1667, 0.6667, 0.4462], ["N", 0.3333, 1.0, 0.4462], ["N", 0.1667, 0.1667, 0.4462], ["N", 0.3333, 0.5, 0.4462], ["N", 0.5, 0.8333, 0.4462], ["N", 0.5, 0.3333, 0.4462], ["N", 0.6667, 0.6667, 0.4462], ["N", 0.8333, 1.0, 0.4462], ["N", 0.6667, 0.1667, 0.4462], ["N", 0.8333, 0.5, 0.4462], ["N", 0.0, 0.8333, 0.4462], ["N", 1.0, 0.3333, 0.4462], ["Ga", 0.1667, 0.6667, 0.4069], ["Ga", 0.3333, 1.0, 0.4069], ["Ga", 0.1667, 0.1667, 0.4069], ["Ga", 0.3333, 0.5, 0.4069], ["Ga", 0.5, 0.8333, 0.4069], ["Ga", 0.5, 0.3333, 0.4069], ["Ga", 0.6667, 0.6667, 0.4069], ["Ga", 0.8333, 1.0, 0.4069], ["Ga", 0.6667, 0.1667, 0.4069], ["Ga", 0.8333, 0.5, 0.4069], ["Ga", 0.0, 0.8333, 0.4069], ["Ga", 1.0, 0.3333, 0.4069], ["N", 0.0, 0.5, 0.394], ["N", 0.1667, 0.8333, 0.394], ["N", 0.0, 0.0, 0.394], ["N", 0.1667, 0.3333, 0.394], ["N", 0.3333, 0.6667, 0.394], ["N", 0.3333, 0.1667, 0.394], ["N", 0.5, 0.5, 0.394], ["N", 0.6667, 0.8333, 0.394], ["N", 0.5, 0.0, 0.394], ["N", 0.6667, 0.3333, 0.394], ["N", 0.8333, 0.6667, 0.394], ["N", 0.8333, 0.1667, 0.394], ["Ga", 0.0, 0.5, 0.3547], ["Ga", 0.1667, 0.8333, 0.3547], ["Ga", 0.0, 0.0, 0.3547], ["Ga", 0.1667, 0.3333, 0.3547], ["Ga", 0.3333, 0.6667, 0.3547], ["Ga", 0.3333, 0.1667, 0.3547], ["Ga", 0.5, 0.5, 0.3547], ["Ga", 0.6667, 0.8333, 0.3547], ["Ga", 0.5, 0.0, 0.3547], ["Ga", 0.6667, 0.3333, 0.3547], ["Ga", 0.8333, 0.6667, 0.3547], ["Ga", 0.8333, 0.1667, 0.3547], ["N", 0.1667, 0.6667, 0.3419], ["N", 0.3333, 1.0, 0.3419], ["N", 0.1667, 0.1667, 0.3419], ["N", 0.3333, 0.5, 0.3419], ["N", 0.5, 0.8333, 0.3419], ["N", 0.5, 0.3333, 0.3419], ["N", 0.6667, 0.6667, 0.3419], ["N", 0.8333, 1.0, 0.3419], ["N", 0.6667, 0.1667, 0.3419], ["N", 0.8333, 0.5, 0.3419], ["N", 0.0, 0.8333, 0.3419], ["N", 1.0, 0.3333, 0.3419], ["H", 0.3333, 1.0, 0.3214], ["H", 0.1667, 0.1667, 0.3214], ["H", 0.3333, 0.5, 0.3214], ["H", 0.5, 0.8333, 0.3214], ["H", 0.6667, 0.6667, 0.3214], ["H", 0.6667, 0.1667, 0.3214], ["H", 0.8333, 0.5, 0.3214], ["H", 0.0, 0.8333, 0.3214], ["H", 1.0, 0.3333, 0.3214], ["Ga", 0.9996, 0.4994, 0.9995], ["Ga", 0.1663, 0.8356, 0.0016], ["Ga", 0.0001, 0.0012, 1.0], ["Ga", 0.1661, 0.3335, 0.9995], ["Ga", 0.3343, 0.6646, 0.0], ["Ga", 0.331, 0.165, 0.0006], ["Ga", 0.5006, 0.4989, 0.0], ["Ga", 0.6699, 0.8298, 0.9984], ["Ga", 0.4937, 0.9958, 0.9995], ["Ga", 0.6645, 0.3304, 0.0003], ["Ga", 0.8339, 0.6652, 0.9993], ["Ga", 0.831, 0.1646, 0.9994], ["N", 0.1677, 0.6668, 0.0125], ["N", 0.3325, 0.0002, 0.0138], ["N", 0.1657, 0.1675, 0.0132], ["N", 0.3333, 0.4978, 0.013], ["N", 0.5025, 0.8324, 0.0116], ["N", 0.4983, 0.3321, 0.0131], ["N", 0.6669, 0.6638, 0.0127], ["N", 0.8322, 0.9994, 0.0126], ["N", 0.6635, 0.162, 0.0126], ["N", 0.8323, 0.4974, 0.0126], ["N", 0.9979, 0.8338, 0.013], ["N", 0.9981, 0.3318, 0.0122], ["Ga", 0.1669, 0.6664, 0.0519], ["Ga", 0.3338, 0.0004, 0.0525], ["Ga", 0.1666, 0.167, 0.0521], ["Ga", 0.3334, 0.4994, 0.052], ["Ga", 0.501, 0.8334, 0.0514], ["Ga", 0.4999, 0.3334, 0.0521], ["Ga", 0.6669, 0.6665, 0.0518], ["Ga", 0.833, 0.9999, 0.0517], ["Ga", 0.6663, 0.1659, 0.0518], ["Ga", 0.8333, 0.4998, 0.0518], ["Ga", 0.9993, 0.8336, 0.0521], ["Ga", 0.9998, 0.3329, 0.0517], ["N", 0.0, 0.5, 0.065], ["N", 0.1667, 0.8333, 0.065], ["N", 0.0, 0.0, 0.065], ["N", 0.1667, 0.3333, 0.065], ["N", 0.3333, 0.6667, 0.065], ["N", 0.3333, 0.1667, 0.065], ["N", 0.5, 0.5, 0.065], ["N", 0.6667, 0.8333, 0.065], ["N", 0.5, 0.0, 0.065], ["N", 0.6667, 0.3333, 0.065], ["N", 0.8333, 0.6667, 0.065], ["N", 0.8333, 0.1667, 0.065], ["Ga", 0.0, 0.5, 0.1043], ["Ga", 0.1667, 0.8333, 0.1043], ["Ga", 0.0, 0.0, 0.1043], ["Ga", 0.1667, 0.3333, 0.1043], ["Ga", 0.3333, 0.6667, 0.1043], ["Ga", 0.3333, 0.1667, 0.1043], ["Ga", 0.5, 0.5, 0.1043], ["Ga", 0.6667, 0.8333, 0.1043], ["Ga", 0.5, 0.0, 0.1043], ["Ga", 0.6667, 0.3333, 0.1043], ["Ga", 0.8333, 0.6667, 0.1043], ["Ga", 0.8333, 0.1667, 0.1043], ["N", 0.1667, 0.6667, 0.1171], ["N", 0.3333, 1.0, 0.1171], ["N", 0.1667, 0.1667, 0.1171], ["N", 0.3333, 0.5, 0.1171], ["N", 0.5, 0.8333, 0.1171], ["N", 0.5, 0.3333, 0.1171], ["N", 0.6667, 0.6667, 0.1171], ["N", 0.8333, 1.0, 0.1171], ["N", 0.6667, 0.1667, 0.1171], ["N", 0.8333, 0.5, 0.1171], ["N", 0.0, 0.8333, 0.1171], ["N", 1.0, 0.3333, 0.1171], ["Ga", 0.1667, 0.6667, 0.1564], ["Ga", 0.3333, 1.0, 0.1564], ["Ga", 0.1667, 0.1667, 0.1564], ["Ga", 0.3333, 0.5, 0.1564], ["Ga", 0.5, 0.8333, 0.1564], ["Ga", 0.5, 0.3333, 0.1564], ["Ga", 0.6667, 0.6667, 0.1564], ["Ga", 0.8333, 1.0, 0.1564], ["Ga", 0.6667, 0.1667, 0.1564], ["Ga", 0.8333, 0.5, 0.1564], ["Ga", 0.0, 0.8333, 0.1564], ["Ga", 1.0, 0.3333, 0.1564], ["N", 0.0, 0.5, 0.1693], ["N", 0.1667, 0.8333, 0.1693], ["N", 0.0, 0.0, 0.1693], ["N", 0.1667, 0.3333, 0.1693], ["N", 0.3333, 0.6667, 0.1693], ["N", 0.3333, 0.1667, 0.1693], ["N", 0.5, 0.5, 0.1693], ["N", 0.6667, 0.8333, 0.1693], ["N", 0.5, 0.0, 0.1693], ["N", 0.6667, 0.3333, 0.1693], ["N", 0.8333, 0.6667, 0.1693], ["N", 0.8333, 0.1667, 0.1693], ["Ga", 0.0, 0.5, 0.2086], ["Ga", 0.1667, 0.8333, 0.2086], ["Ga", 0.0, 0.0, 0.2086], ["Ga", 0.1667, 0.3333, 0.2086], ["Ga", 0.3333, 0.6667, 0.2086], ["Ga", 0.3333, 0.1667, 0.2086], ["Ga", 0.5, 0.5, 0.2086], ["Ga", 0.6667, 0.8333, 0.2086], ["Ga", 0.5, 0.0, 0.2086], ["Ga", 0.6667, 0.3333, 0.2086], ["Ga", 0.8333, 0.6667, 0.2086], ["Ga", 0.8333, 0.1667, 0.2086], ["N", 0.1667, 0.6667, 0.2214], ["N", 0.3333, 1.0, 0.2214], ["N", 0.1667, 0.1667, 0.2214], ["N", 0.3333, 0.5, 0.2214], ["N", 0.5, 0.8333, 0.2214], ["N", 0.5, 0.3333, 0.2214], ["N", 0.6667, 0.6667, 0.2214], ["N", 0.8333, 1.0, 0.2214], ["N", 0.6667, 0.1667, 0.2214], ["N", 0.8333, 0.5, 0.2214], ["N", 0.0, 0.8333, 0.2214], ["N", 1.0, 0.3333, 0.2214], ["H", 0.3333, 1.0, 0.2419], ["H", 0.1667, 0.1667, 0.2419], ["H", 0.3333, 0.5, 0.2419], ["H", 0.5, 0.8333, 0.2419], ["H", 0.6667, 0.6667, 0.2419], ["H", 0.6667, 0.1667, 0.2419], ["H", 0.8333, 0.5, 0.2419], ["H", 0.0, 0.8333, 0.2419], ["H", 1.0, 0.3333, 0.2419], ["O", 0.5394, 0.089, 0.8413], ["Sc", 0.9894, 0.8117, 0.6218], ["Sc", 0.8269, 0.9977, 0.9406], ["Sc", 0.2082, 0.6402, 0.8907], ["Sc", 0.7885, 0.483, 0.6265], ["O", 0.5107, 0.024, 0.5982], ["O", 0.0371, 0.7815, 0.7555], ["O", 0.4576, 0.9918, 0.7556], ["O", 0.7415, 0.24, 0.7022], ["O", 0.0809, 0.8712, 0.696], ["O", 0.1473, 0.3134, 0.6003], ["Sc", 0.5856, 0.2474, 0.6723], ["O", 0.7684, 0.8442, 0.9104], ["O", 0.2688, 0.7284, 0.7844], ["Sc", 0.0653, 0.6397, 0.775], ["Nb", 0.6059, 0.8497, 0.8952], ["Nb", 0.9164, 0.0845, 0.7367], ["O", 0.4544, 0.7572, 0.6506], ["O", 0.8167, 0.0704, 0.6457], ["Sc", 0.8624, 0.3246, 0.7785], ["O", 0.9526, 0.4994, 0.803], ["O", 0.8166, 0.1591, 0.9616], ["O", 0.0086, 0.5098, 0.9625], ["O", 0.0063, 0.1799, 0.9207], ["O", 0.8362, 0.6391, 0.7164], ["Nb", 0.1815, 0.0502, 0.6699], ["O", 0.5371, 0.0658, 0.6476], ["O", 0.1668, 0.8513, 0.9647], ["O", 0.694, 0.2758, 0.7526], ["O", 0.4209, 0.7646, 0.8847], ["O", 0.6893, 0.9509, 0.862], ["Sc", 0.9395, 0.4352, 0.8407], ["O", 0.9395, 0.166, 0.7035], ["Sc", 0.3529, 0.6062, 0.6763], ["O", 0.4899, 0.7407, 0.7516], ["O", 0.0137, 0.4959, 0.6013], ["O", 0.8099, 0.8275, 0.6945], ["O", 0.8069, 0.4536, 0.8652], ["O", 0.4841, 0.4783, 0.6006], ["O", 0.6456, 0.9912, 0.9191], ["Nb", 0.3072, 0.9768, 0.9372], ["O", 0.7093, 0.8267, 0.9624], ["Sc", 0.5098, 0.6702, 0.6209], ["Nb", 0.6654, 0.0509, 0.8325], ["Nb", 0.9639, 0.832, 0.7278], ["O", 0.4781, 0.0711, 0.7014], ["O", 0.9609, 0.48, 0.7512], ["O", 0.635, 0.3024, 0.964], ["O", 0.5179, 0.6506, 0.9176], ["Sc", 0.6433, 0.1519, 0.9419], ["O", 0.009, 0.0378, 0.9631], ["O", 0.94, 0.2073, 0.764], ["O", 0.99, 0.9946, 0.5998], ["Sc", 0.822, 0.4457, 0.7202], ["O", 0.1728, 0.869, 0.6018], ["O", 0.2326, 0.8141, 0.9167], ["O", 0.9744, 0.9639, 0.6515], ["Nb", 0.1499, 0.4811, 0.6207], ["O", 0.3619, 0.1918, 0.6011], ["O", 0.7972, 0.3084, 0.9177], ["O", 0.3505, 0.6432, 0.9636], ["O", 0.3258, 0.3331, 0.9241], ["Sc", 0.6952, 0.1515, 0.6202], ["Sc", 0.0982, 0.6902, 0.6766], ["Nb", 0.1535, 0.1732, 0.9378], ["Sc", 0.6811, 0.5908, 0.685], ["O", 0.2449, 0.907, 0.6563], ["O", 0.8444, 0.654, 0.6], ["O", 0.5263, 0.6217, 0.6981], ["O", 0.8623, 0.1583, 0.5989], ["O", 0.0353, 0.3126, 0.6439], ["O", 0.2115, 0.4962, 0.9162], ["O", 0.2922, 0.7315, 0.6934], ["Sc", 0.4359, 0.9063, 0.6741], ["O", 0.703, 0.3235, 0.5995], ["O", 0.6968, 0.0125, 0.7357], ["O", 0.8205, 0.2272, 0.8207], ["O", 0.1138, 0.5468, 0.8579], ["O", 0.5058, 0.4961, 0.962], ["O", 0.852, 0.6658, 0.9627], ["Sc", 0.0025, 0.3739, 0.9344], ["O", 0.5872, 0.923, 0.8025], ["O", 0.643, 0.4077, 0.6975], ["O", 0.1802, 0.034, 0.9212], ["O", 0.0109, 0.5393, 0.9114], ["Nb", 0.4499, 0.8437, 0.7745], ["O", 0.5878, 0.4206, 0.6448], ["Sc", 0.3622, 0.0219, 0.622], ["O", 0.1827, 0.1818, 0.6394], ["Nb", 0.6089, 0.1178, 0.7297], ["O", 0.4685, 0.1369, 0.9219], ["O", 0.3163, 0.1595, 0.9634], ["O", 0.8111, 0.8659, 0.7431], ["Nb", 0.3633, 0.527, 0.9384], ["O", 0.3848, 0.1773, 0.6532], ["Nb", 0.9965, 0.1349, 0.6247], ["Sc", 0.0238, 0.6827, 0.9415], ["O", 0.9382, 0.6567, 0.6491], ["O", 0.6852, 0.7202, 0.6483], ["O", 0.6377, 0.819, 0.599], ["Nb", 0.3969, 0.3365, 0.6296], ["O", 0.0566, 0.0381, 0.7356], ["O", 0.347, 0.4678, 0.6442], ["O", 0.9744, 0.4902, 0.6924], ["O", 0.2293, 0.167, 0.6955], ["Nb", 0.76, 0.8932, 0.6648], ["Sc", 0.6305, 0.7994, 0.7216], ["Sc", 0.4916, 0.3191, 0.9411], ["O", 0.1704, 0.5832, 0.6512], ["Nb", 0.8081, 0.4743, 0.9017], ["O", 0.63, 0.9119, 0.687], ["Sc", 0.9106, 0.3001, 0.6769], ["Sc", 0.7161, 0.6696, 0.9346], ["O", 0.3144, 0.6152, 0.6], ["O", 0.4624, 0.991, 0.9624], ["O", 0.8823, 0.6679, 0.9127], ["O", 0.7737, 0.3157, 0.6495], ["O", 0.1714, 0.3424, 0.9619], ["O", 0.6398, 0.4603, 0.9155]]}, "structure_after_r2scan": {"lattice_angstrom": [[9.567, 5.524, 0.0], [-9.567, 5.524, 0.0], [0.0, 0.0, 49.809]], "sites_fractional": [["Ga", 0.0006, 0.5002, 0.5632], ["Ga", 0.1686, 0.8391, 0.5649], ["Ga", 0.9994, 0.9997, 0.562], ["Ga", 0.1668, 0.3316, 0.5632], ["Ga", 0.3327, 0.6639, 0.5636], ["Ga", 0.3379, 0.1704, 0.5635], ["Ga", 0.5005, 0.4971, 0.5628], ["Ga", 0.6658, 0.8327, 0.5634], ["Ga", 0.5028, 0.0011, 0.5626], ["Ga", 0.6718, 0.3309, 0.5634], ["Ga", 0.8325, 0.6649, 0.563], ["Ga", 0.839, 0.1654, 0.5629], ["N", 0.1678, 0.6702, 0.5518], ["N", 0.3348, 0.0027, 0.5507], ["N", 0.1692, 0.1669, 0.5507], ["N", 0.3334, 0.4978, 0.5503], ["N", 0.4967, 0.8311, 0.5505], ["N", 0.5055, 0.3334, 0.5505], ["N", 0.6661, 0.6646, 0.5505], ["N", 0.8328, 0.9975, 0.5497], ["N", 0.6722, 0.1656, 0.55], ["N", 0.836, 0.5, 0.5503], ["N", 0.0005, 0.833, 0.5507], ["N", 0.0025, 0.3351, 0.5503], ["Ga", 0.167, 0.6677, 0.5118], ["Ga", 0.3333, 0.0002, 0.5115], ["Ga", 0.1674, 0.167, 0.5112], ["Ga", 0.3333, 0.4998, 0.5112], ["Ga", 0.4994, 0.833, 0.5114], ["Ga", 0.501, 0.3334, 0.5113], ["Ga", 0.6667, 0.6665, 0.5113], ["Ga", 0.8328, 0.9995, 0.5109], ["Ga", 0.6676, 0.1667, 0.5112], ["Ga", 0.8337, 0.5, 0.5112], ["Ga", 0.0003, 0.8331, 0.5114], ["Ga", 0.0002, 0.3336, 0.5112], ["N", 0.0, 0.5, 0.4983], ["N", 0.1667, 0.8333, 0.4983], ["N", 0.0, 0.0, 0.4983], ["N", 0.1667, 0.3333, 0.4983], ["N", 0.3333, 0.6667, 0.4983], ["N", 0.3333, 0.1667, 0.4983], ["N", 0.5, 0.5, 0.4983], ["N", 0.6667, 0.8333, 0.4983], ["N", 0.5, 0.0, 0.4983], ["N", 0.6667, 0.3333, 0.4983], ["N", 0.8333, 0.6667, 0.4983], ["N", 0.8333, 0.1667, 0.4983], ["Ga", 0.0, 0.5, 0.459], ["Ga", 0.1667, 0.8333, 0.459], ["Ga", 0.0, 0.0, 0.459], ["Ga", 0.1667, 0.3333, 0.459], ["Ga", 0.3333, 0.6667, 0.459], ["Ga", 0.3333, 0.1667, 0.459], ["Ga", 0.5, 0.5, 0.459], ["Ga", 0.6667, 0.8333, 0.459], ["Ga", 0.5, 0.0, 0.459], ["Ga", 0.6667, 0.3333, 0.459], ["Ga", 0.8333, 0.6667, 0.459], ["Ga", 0.8333, 0.1667, 0.459], ["N", 0.1667, 0.6667, 0.4462], ["N", 0.3333, 1.0, 0.4462], ["N", 0.1667, 0.1667, 0.4462], ["N", 0.3333, 0.5, 0.4462], ["N", 0.5, 0.8333, 0.4462], ["N", 0.5, 0.3333, 0.4462], ["N", 0.6667, 0.6667, 0.4462], ["N", 0.8333, 1.0, 0.4462], ["N", 0.6667, 0.1667, 0.4462], ["N", 0.8333, 0.5, 0.4462], ["N", 0.0, 0.8333, 0.4462], ["N", 1.0, 0.3333, 0.4462], ["Ga", 0.1667, 0.6667, 0.4069], ["Ga", 0.3333, 1.0, 0.4069], ["Ga", 0.1667, 0.1667, 0.4069], ["Ga", 0.3333, 0.5, 0.4069], ["Ga", 0.5, 0.8333, 0.4069], ["Ga", 0.5, 0.3333, 0.4069], ["Ga", 0.6667, 0.6667, 0.4069], ["Ga", 0.8333, 1.0, 0.4069], ["Ga", 0.6667, 0.1667, 0.4069], ["Ga", 0.8333, 0.5, 0.4069], ["Ga", 0.0, 0.8333, 0.4069], ["Ga", 1.0, 0.3333, 0.4069], ["N", 0.0, 0.5, 0.394], ["N", 0.1667, 0.8333, 0.394], ["N", 0.0, 0.0, 0.394], ["N", 0.1667, 0.3333, 0.394], ["N", 0.3333, 0.6667, 0.394], ["N", 0.3333, 0.1667, 0.394], ["N", 0.5, 0.5, 0.394], ["N", 0.6667, 0.8333, 0.394], ["N", 0.5, 0.0, 0.394], ["N", 0.6667, 0.3333, 0.394], ["N", 0.8333, 0.6667, 0.394], ["N", 0.8333, 0.1667, 0.394], ["Ga", 0.0, 0.5, 0.3547], ["Ga", 0.1667, 0.8333, 0.3547], ["Ga", 0.0, 0.0, 0.3547], ["Ga", 0.1667, 0.3333, 0.3547], ["Ga", 0.3333, 0.6667, 0.3547], ["Ga", 0.3333, 0.1667, 0.3547], ["Ga", 0.5, 0.5, 0.3547], ["Ga", 0.6667, 0.8333, 0.3547], ["Ga", 0.5, 0.0, 0.3547], ["Ga", 0.6667, 0.3333, 0.3547], ["Ga", 0.8333, 0.6667, 0.3547], ["Ga", 0.8333, 0.1667, 0.3547], ["N", 0.1667, 0.6667, 0.3419], ["N", 0.3333, 1.0, 0.3419], ["N", 0.1667, 0.1667, 0.3419], ["N", 0.3333, 0.5, 0.3419], ["N", 0.5, 0.8333, 0.3419], ["N", 0.5, 0.3333, 0.3419], ["N", 0.6667, 0.6667, 0.3419], ["N", 0.8333, 1.0, 0.3419], ["N", 0.6667, 0.1667, 0.3419], ["N", 0.8333, 0.5, 0.3419], ["N", 0.0, 0.8333, 0.3419], ["N", 1.0, 0.3333, 0.3419], ["H", 0.3333, 1.0, 0.3214], ["H", 0.1667, 0.1667, 0.3214], ["H", 0.3333, 0.5, 0.3214], ["H", 0.5, 0.8333, 0.3214], ["H", 0.6667, 0.6667, 0.3214], ["H", 0.6667, 0.1667, 0.3214], ["H", 0.8333, 0.5, 0.3214], ["H", 0.0, 0.8333, 0.3214], ["H", 1.0, 0.3333, 0.3214], ["Ga", 0.9996, 0.5009, 0.9996], ["Ga", 0.166, 0.8372, 0.0018], ["Ga", 0.9998, 0.0031, 0.0002], ["Ga", 0.1663, 0.3352, 0.9997], ["Ga", 0.3342, 0.6661, 0.0003], ["Ga", 0.3306, 0.1665, 0.0007], ["Ga", 0.5001, 0.5003, 0.0002], ["Ga", 0.6702, 0.8315, 0.9986], ["Ga", 0.4936, 0.9975, 0.9995], ["Ga", 0.6639, 0.3317, 0.0003], ["Ga", 0.8336, 0.6665, 0.9997], ["Ga", 0.8299, 0.1657, 0.9996], ["N", 0.1678, 0.6686, 0.0126], ["N", 0.3325, 0.0019, 0.0138], ["N", 0.1657, 0.1691, 0.0132], ["N", 0.3333, 0.4994, 0.0132], ["N", 0.5025, 0.8341, 0.0116], ["N", 0.498, 0.3334, 0.0131], ["N", 0.6666, 0.6651, 0.0128], ["N", 0.8324, 0.001, 0.0127], ["N", 0.6628, 0.1635, 0.0127], ["N", 0.8323, 0.4985, 0.0127], ["N", 0.9978, 0.8357, 0.0131], ["N", 0.9981, 0.3331, 0.0122], ["Ga", 0.1669, 0.6666, 0.052], ["Ga", 0.3338, 0.0007, 0.0525], ["Ga", 0.1665, 0.1671, 0.0521], ["Ga", 0.3334, 0.4996, 0.0521], ["Ga", 0.501, 0.8338, 0.0514], ["Ga", 0.4998, 0.3335, 0.0521], ["Ga", 0.6668, 0.6666, 0.0519], ["Ga", 0.833, 0.0001, 0.0518], ["Ga", 0.6662, 0.1661, 0.0518], ["Ga", 0.8331, 0.4998, 0.0518], ["Ga", 0.9992, 0.8338, 0.0521], ["Ga", 0.9997, 0.3331, 0.0517], ["N", 0.0, 0.5, 0.065], ["N", 0.1667, 0.8333, 0.065], ["N", 0.0, 0.0, 0.065], ["N", 0.1667, 0.3333, 0.065], ["N", 0.3333, 0.6667, 0.065], ["N", 0.3333, 0.1667, 0.065], ["N", 0.5, 0.5, 0.065], ["N", 0.6667, 0.8333, 0.065], ["N", 0.5, 0.0, 0.065], ["N", 0.6667, 0.3333, 0.065], ["N", 0.8333, 0.6667, 0.065], ["N", 0.8333, 0.1667, 0.065], ["Ga", 0.0, 0.5, 0.1043], ["Ga", 0.1667, 0.8333, 0.1043], ["Ga", 0.0, 0.0, 0.1043], ["Ga", 0.1667, 0.3333, 0.1043], ["Ga", 0.3333, 0.6667, 0.1043], ["Ga", 0.3333, 0.1667, 0.1043], ["Ga", 0.5, 0.5, 0.1043], ["Ga", 0.6667, 0.8333, 0.1043], ["Ga", 0.5, 0.0, 0.1043], ["Ga", 0.6667, 0.3333, 0.1043], ["Ga", 0.8333, 0.6667, 0.1043], ["Ga", 0.8333, 0.1667, 0.1043], ["N", 0.1667, 0.6667, 0.1171], ["N", 0.3333, 1.0, 0.1171], ["N", 0.1667, 0.1667, 0.1171], ["N", 0.3333, 0.5, 0.1171], ["N", 0.5, 0.8333, 0.1171], ["N", 0.5, 0.3333, 0.1171], ["N", 0.6667, 0.6667, 0.1171], ["N", 0.8333, 1.0, 0.1171], ["N", 0.6667, 0.1667, 0.1171], ["N", 0.8333, 0.5, 0.1171], ["N", 0.0, 0.8333, 0.1171], ["N", 1.0, 0.3333, 0.1171], ["Ga", 0.1667, 0.6667, 0.1564], ["Ga", 0.3333, 1.0, 0.1564], ["Ga", 0.1667, 0.1667, 0.1564], ["Ga", 0.3333, 0.5, 0.1564], ["Ga", 0.5, 0.8333, 0.1564], ["Ga", 0.5, 0.3333, 0.1564], ["Ga", 0.6667, 0.6667, 0.1564], ["Ga", 0.8333, 1.0, 0.1564], ["Ga", 0.6667, 0.1667, 0.1564], ["Ga", 0.8333, 0.5, 0.1564], ["Ga", 0.0, 0.8333, 0.1564], ["Ga", 1.0, 0.3333, 0.1564], ["N", 0.0, 0.5, 0.1693], ["N", 0.1667, 0.8333, 0.1693], ["N", 0.0, 0.0, 0.1693], ["N", 0.1667, 0.3333, 0.1693], ["N", 0.3333, 0.6667, 0.1693], ["N", 0.3333, 0.1667, 0.1693], ["N", 0.5, 0.5, 0.1693], ["N", 0.6667, 0.8333, 0.1693], ["N", 0.5, 0.0, 0.1693], ["N", 0.6667, 0.3333, 0.1693], ["N", 0.8333, 0.6667, 0.1693], ["N", 0.8333, 0.1667, 0.1693], ["Ga", 0.0, 0.5, 0.2086], ["Ga", 0.1667, 0.8333, 0.2086], ["Ga", 0.0, 0.0, 0.2086], ["Ga", 0.1667, 0.3333, 0.2086], ["Ga", 0.3333, 0.6667, 0.2086], ["Ga", 0.3333, 0.1667, 0.2086], ["Ga", 0.5, 0.5, 0.2086], ["Ga", 0.6667, 0.8333, 0.2086], ["Ga", 0.5, 0.0, 0.2086], ["Ga", 0.6667, 0.3333, 0.2086], ["Ga", 0.8333, 0.6667, 0.2086], ["Ga", 0.8333, 0.1667, 0.2086], ["N", 0.1667, 0.6667, 0.2214], ["N", 0.3333, 1.0, 0.2214], ["N", 0.1667, 0.1667, 0.2214], ["N", 0.3333, 0.5, 0.2214], ["N", 0.5, 0.8333, 0.2214], ["N", 0.5, 0.3333, 0.2214], ["N", 0.6667, 0.6667, 0.2214], ["N", 0.8333, 1.0, 0.2214], ["N", 0.6667, 0.1667, 0.2214], ["N", 0.8333, 0.5, 0.2214], ["N", 0.0, 0.8333, 0.2214], ["N", 1.0, 0.3333, 0.2214], ["H", 0.3333, 1.0, 0.2419], ["H", 0.1667, 0.1667, 0.2419], ["H", 0.3333, 0.5, 0.2419], ["H", 0.5, 0.8333, 0.2419], ["H", 0.6667, 0.6667, 0.2419], ["H", 0.6667, 0.1667, 0.2419], ["H", 0.8333, 0.5, 0.2419], ["H", 0.0, 0.8333, 0.2419], ["H", 1.0, 0.3333, 0.2419], ["O", 0.5532, 0.1155, 0.8501], ["Sc", 0.9871, 0.8203, 0.6216], ["Sc", 0.8261, 0.0013, 0.9409], ["Sc", 0.2075, 0.6466, 0.891], ["Sc", 0.7829, 0.4906, 0.6265], ["O", 0.5113, 0.0276, 0.5989], ["O", 0.0338, 0.8028, 0.757], ["O", 0.4516, 0.9975, 0.7532], ["O", 0.7376, 0.2584, 0.702], ["O", 0.0759, 0.8808, 0.6964], ["O", 0.1497, 0.3196, 0.6008], ["Sc", 0.5836, 0.2639, 0.6722], ["O", 0.769, 0.8492, 0.9107], ["O", 0.2569, 0.741, 0.7843], ["Sc", 0.0541, 0.653, 0.7758], ["Nb", 0.6067, 0.853, 0.8953], ["Nb", 0.9228, 0.1128, 0.7382], ["O", 0.4823, 0.783, 0.6525], ["O", 0.8005, 0.0551, 0.6464], ["Sc", 0.8559, 0.3379, 0.7791], ["O", 0.9458, 0.5111, 0.8035], ["O", 0.8119, 0.1592, 0.962], ["O", 0.0102, 0.5131, 0.9627], ["O", 0.006, 0.1851, 0.9212], ["O", 0.8269, 0.664, 0.7177], ["Nb", 0.1761, 0.0572, 0.6696], ["O", 0.5358, 0.0762, 0.6487], ["O", 0.1655, 0.8548, 0.965], ["O", 0.6831, 0.2868, 0.7528], ["O", 0.4213, 0.7672, 0.8855], ["O", 0.6898, 0.9573, 0.8623], ["Sc", 0.9377, 0.4451, 0.8409], ["O", 0.9492, 0.206, 0.7067], ["Sc", 0.3534, 0.6212, 0.677], ["O", 0.4986, 0.76, 0.7563], ["O", 0.018, 0.4991, 0.6014], ["O", 0.7829, 0.8537, 0.6929], ["O", 0.8046, 0.4629, 0.8651], ["O", 0.479, 0.4814, 0.6001], ["O", 0.6442, 0.9934, 0.9193], ["Nb", 0.3066, 0.9805, 0.9377], ["O", 0.7103, 0.8295, 0.9628], ["Sc", 0.5108, 0.6659, 0.6204], ["Nb", 0.6622, 0.0673, 0.8356], ["Nb", 0.967, 0.8563, 0.729], ["O", 0.4704, 0.0974, 0.7019], ["O", 0.9471, 0.4953, 0.7519], ["O", 0.634, 0.305, 0.9641], ["O", 0.5189, 0.6544, 0.9181], ["Sc", 0.6433, 0.1559, 0.9415], ["O", 0.0081, 0.0416, 0.9634], ["O", 0.9502, 0.2328, 0.7663], ["O", 0.9909, 0.0027, 0.5993], ["Sc", 0.8127, 0.4669, 0.7203], ["O", 0.1724, 0.8748, 0.6018], ["O", 0.2321, 0.8174, 0.9173], ["O", 0.9865, 0.9725, 0.6498], ["Nb", 0.1499, 0.4815, 0.6213], ["O", 0.3593, 0.1936, 0.6011], ["O", 0.7981, 0.3141, 0.9177], ["O", 0.3496, 0.6448, 0.9639], ["O", 0.3249, 0.3363, 0.9242], ["Sc", 0.6947, 0.161, 0.6209], ["Sc", 0.0941, 0.7014, 0.6759], ["Nb", 0.1528, 0.1764, 0.938], ["Sc", 0.6811, 0.6195, 0.6864], ["O", 0.2413, 0.9115, 0.6565], ["O", 0.8415, 0.6593, 0.5999], ["O", 0.5214, 0.6469, 0.6993], ["O", 0.8573, 0.1581, 0.6], ["O", 0.0225, 0.3093, 0.6439], ["O", 0.2119, 0.5013, 0.9164], ["O", 0.2868, 0.7413, 0.6932], ["Sc", 0.4225, 0.9289, 0.6771], ["O", 0.7043, 0.3298, 0.5996], ["O", 0.7085, 0.0428, 0.7386], ["O", 0.8156, 0.24, 0.8218], ["O", 0.112, 0.5531, 0.8582], ["O", 0.5036, 0.4973, 0.9623], ["O", 0.8511, 0.667, 0.9632], ["Sc", 0.0045, 0.38, 0.9341], ["O", 0.561, 0.9486, 0.8055], ["O", 0.6426, 0.4311, 0.6962], ["O", 0.1776, 0.0366, 0.9216], ["O", 0.0109, 0.5449, 0.9116], ["Nb", 0.44, 0.8591, 0.7759], ["O", 0.5783, 0.4152, 0.6428], ["Sc", 0.361, 0.0261, 0.622], ["O", 0.1823, 0.1953, 0.6395], ["Nb", 0.607, 0.1338, 0.7295], ["O", 0.4666, 0.14, 0.9221], ["O", 0.3156, 0.1623, 0.9635], ["O", 0.8161, 0.8907, 0.7432], ["Nb", 0.3636, 0.5302, 0.9387], ["O", 0.3772, 0.1813, 0.6535], ["Nb", 0.9901, 0.1304, 0.6261], ["Sc", 0.0228, 0.6855, 0.9421], ["O", 0.9387, 0.6644, 0.6483], ["O", 0.6722, 0.7141, 0.6494], ["O", 0.64, 0.8149, 0.599], ["Nb", 0.3886, 0.3376, 0.6291], ["O", 0.0603, 0.0596, 0.7362], ["O", 0.3486, 0.4785, 0.6446], ["O", 0.9673, 0.5116, 0.6936], ["O", 0.2109, 0.1746, 0.6946], ["Nb", 0.689, 0.8825, 0.665], ["Sc", 0.6295, 0.8247, 0.7246], ["Sc", 0.4909, 0.3218, 0.9411], ["O", 0.1685, 0.5806, 0.6528], ["Nb", 0.8084, 0.4801, 0.9018], ["O", 0.599, 0.9338, 0.6934], ["Sc", 0.9132, 0.3253, 0.678], ["Sc", 0.7168, 0.6738, 0.935], ["O", 0.3145, 0.6222, 0.601], ["O", 0.4621, 0.9951, 0.9626], ["O", 0.882, 0.6726, 0.9129], ["O", 0.7735, 0.3274, 0.6498], ["O", 0.1732, 0.3457, 0.9623], ["O", 0.641, 0.4643, 0.9162]]}, "definitions": "The barrier for holes is the channel's valence edge less the insulator's, and that for electrons is the insulator's conduction edge less the channel's. By our own rule, the glass's valence edge passes over one filled level for every 20 anions, which in oxides usually puts it 0.2 to 0.7 eV under the highest, and with nitrogen can put it further. Its conduction edge passes over up to as many empty levels that are spread over fewer than ten atoms.", "notes_on_the_results": {"known_limit": "Against 12 measured cases on GaN and SiC, ten of this method's conduction edges were within about 0.8 eV, as often high as low. MgO's was about 3 eV too low, and that of an oxide of Al and Ti 1.5 eV too high. So a change in the barrier for electrons between insulators was no better than predicting none. "}, "run_times": ["r²SCAN and HSE06 on the channel's crystal (4 atoms): 11 s on 16 vCPUs (Intel Xeon).", "melt, quench and vibrations of the glass with PET-MAD, 6 runs (104 atoms): 2,080 to 2,595 s each on 4 vCPUs (AMD EPYC).", "r²SCAN relaxation of the glass in the DFT code, 6 runs (104 atoms): 195 to 730 s each on 16 vCPUs (AMD EPYC, Intel Xeon).", "levels of the glass in the DFT code, once with HSE06 and twice with dielectric-dependent PBE0, 6 runs (104 atoms): 246 to 1,120 s each on 16 vCPUs (AMD EPYC, Intel Xeon).", "melt and quench of the insulator on the channel with PET-MAD, 10 runs (287 atoms): 770 to 1,794 s each on 16 vCPUs (AMD EPYC, Intel Xeon).", "r²SCAN relaxation of the stack in the DFT code, 10 runs (377 atoms): 385 to 1,036 s each on 16 vCPUs (AMD EPYC, Intel Xeon)."]}